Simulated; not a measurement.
{"formula": "CoPtZnGa", "space_group": "F-43m", "property": "magnetic ground state among collinear orders", "method": {"name": "r²SCAN", "program": "dft", "known_error": "On metals of V to Ni other than oxides and halides in our tests, it told rightly whether a magnet has a net moment or is an antiferromagnet in 82 of 96, made strong magnets' net moments 14% too large on average, and gave moments to 13 of 22 that have no magnetic order. Its competing phases and elements may have used any of our builds. Put on one zero, their energies agreed within 0.13 meV per atom in nine of ten, but about one magnetic run in fifty ended in another state."}, "notes": ["The moments are spins alone, and a site's is that within a sphere whose radius is about 0.4 of its atom's shortest bond.", "The values with spin–orbit coupling rest on a further run, with no atom moved and the spins started along c. All the others leave it out.", "r²SCAN puts the magnetic metals Cr, Fe and Co too low in energy beside many of their compounds, so one that has been made can seem unstable, most of all where that element is among its competing phases.", "Plain r²SCAN's moments in the antiferromagnetic metals that we tested were about right where the measured ones are large, but 1 to 2 μB too high where those are about 2 μB or less. Plain r²SCAN also gives moments, small or large, to many metals that have no magnetic order."], "caution": "Some of these results are doubtful; see the notes after them.", "values": {"magnetic_order": "antiferromagnetic", "kind_of_order_is_decided_in_this_method": true, "net_moment_μB_per_formula_unit": 0.0, "site_moments_μB": {"Co": [1.54, -1.54]}, "with_spin_orbit": {"sizes_of_spin_moments_μB": {"Co": 1.54}}, "without_it_on_the_same_k_points": {"sizes_of_spin_moments_μB": {"Co": 1.54}}, "list_of_orders": [{"order": "spins opposed in 2/3 of the Co–Co pairs at 4.23 Å and none at 5.98 Å", "energy_meV_per_magnetic_atom": -78}, {"order": "the ground state's order (spins opposed in 2/3 of the Co–Co pairs at 4.23 Å and 1/3 at 5.98 Å)", "energy_meV_per_magnetic_atom": -76}, {"order": "parallel spins", "energy_meV_per_magnetic_atom": 0}, {"order": "spins opposed in half of the Co–Co pairs at 4.23 Å and all at 5.98 Å", "energy_meV_per_magnetic_atom": 49}]}, "structure": {"cell": {"a": 5.977}, "sites": [["Co", "4a", 0, 0, 0], ["Pt", "4b", 0.5, 0.5, 0.5], ["Zn", "4c", 0.25, 0.25, 0.25], ["Ga", "4d", 0.75, 0.75, 0.75]], "relaxed_in": "r²SCAN", "starting_structure": "a calculated one from the Open Quantum Materials Database"}, "ground_state": {"method": "r²SCAN", "program": "dft", "energy_above_hull_meV_per_atom": 30}, "notes_on_the_results": {"notes": ["By their coarse meshes of k-points, the list's energies can be several meV off.", "Spins are opposed in 2/3 of the Co–Co pairs at 4.23 Å and in 1/3 at 5.98 Å.", "This is the lowest state found from five collinear starts. The list's distances and energies, per Co, are from rougher runs with fewer k-points, on the structure relaxed from parallel spins. With the two compared states relaxed and with the full k-points, this state lies 86 meV per Co below parallel spins. The order that is lowest in the list ends 3.0 meV per Co above this one. The list leaves out the state without moments, which lies at +307.", "In its magnetic order, a distortion strains the crystal by up to 2.0%, which is averaged out in the structure that is given."]}}